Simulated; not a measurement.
{"formula": "Ba5Ir2O10", "space_group": "C222_1", "property": "surface energy and band edges", "of": {"face": "(1 1 0)", "termination": "half a plane of Ba4O2, with O at 0.18 Å beneath it as cut"}, "method": {"name": "r²SCAN on a slab, with HSE06 for the band edges that are marked so", "program": "dft", "known_error": "Magnets with a gap are untested, and on ten faces of other crystals ionisation energies were on average 0.8 eV too low in r²SCAN and 0.4 eV off in HSE06, and up to 1.7 and 1.1 too low."}, "notes": ["The slab was started in the crystal's magnetic order, and no other was tried at the face.", "The band edges are the crystal's own, and leave out the face's states in the gap.", "The moments are sizes, for each element's outermost atoms, however deep those lie. Each is within a sphere whose radius is about 0.4 of its atom's shortest bond, so a change in that bond at the face changes the value by that alone.", "The cut leaves half of one plane on each side, and a face that ends in a whole plane can have very different values.", "The cut breaks 24.4 Ba–O (2.48 to 3.09 Å) bonds per nm², for the two new faces together.", "The slab's atoms weren't shaken in DFT, so any distortion that orders the orbitals at the face may have been missed. In our tests with a U on six faces whose ions have a choice of orbitals, shaking lowered two surface energies, by 12 and 23%.", "The slab is bare and stoichiometric. A learned potential (PET-OMat) chose its cut and starting positions, from which r²SCAN relaxed it, with its middle held. A reconstruction may have been missed.", "The values leave out spin–orbit coupling.", "The remaining notes are on the crystal's structure and ground state.", "The magnetic orders were compared without spin–orbit coupling, which is strong on Ir, and can change which is lowest.", "r²SCAN can choose the wrong magnetic order, or give one to a crystal that really has none."], "caution": "The crystal's structure or ground state is in some doubt; see the notes after the results.", "structure": {"cell": {"a": 6.002, "b": 10.365, "c": 17.827}, "sites": [["Ba", "4b", 0, 0.1655, 0.25], ["Ba", "8c", 0.0071, 0.4991, 0.3674], ["Ba", "8c", 0.0231, 0.1629, 0.0155], ["Ir", "8c", 0.0072, 0.1673, 0.6782], ["O", "4a", 0.3689, 0, 0], ["O", "4b", 0, 0.6789, 0.25], ["O", "8c", 0.0203, 0.0118, 0.6192], ["O", "8c", 0.2165, 0.2431, 0.8838], ["O", "8c", 0.2345, 0.0959, 0.7508], ["O", "8c", 0.2416, 0.2392, 0.616]], "relaxed_in": "r²SCAN", "starting_structure": "a guess, made by putting other elements into another crystal's structure, and relaxing or resizing it with learned potentials", "slab": {"atoms": 204, "thickness_A": 15.6, "surface_cell": {"a": 11.98, "b": 17.83, "gamma": 90.0}}}, "values": {"surface_energy_J_per_m2": 0.71, "ionisation_energy_eV": 2.87, "electron_affinity_eV": 2.59, "ionisation_energy_hse06_eV": 3.59, "electron_affinity_hse06_eV": 2.26, "gap_at_face_eV": 0.08, "filled_surface_states_above_valence_top_eV": 0.2, "tensile_surface_stress_averaged_over_directions_N_per_m": 0.4, "outer_atoms_move_out_from_slab_middle_A": {"O": 0.05, "Ba": {"least": -0.33, "greatest": -0.2}}, "moment_within_spheres_of_topmost_atoms_μB": {"Ir": 0.64}, "their_moment_within_spheres_in_the_crystal_μB": {"Ir": 0.49}}, "ground_state": {"method": "r²SCAN", "program": "dft", "energy_above_hull_meV_per_atom": 0, "magnetic_order": "antiferromagnetic"}, "notes_on_the_results": {"notes": ["Another cut of this face gives 0.78 J/m².", "The remaining notes are on the crystal's structure and ground state.", "The crystal's relaxation began in space group Cmc2_1 with 34 atoms in the primitive cell, and didn't keep that symmetry.", "The ground state's band edges weren't searched for again with spin–orbit coupling, so its gap with that may be too wide.", "Without a U, the gap in r²SCAN of a compound with moments on an open d shell can be several times too narrow.", "By the formula's charges, its Ir has four 5d electrons, and in an octahedron spin–orbit coupling usually leaves such an ion with no moment (J = 0). So the real crystal may well have no moments on Ir, and no order of them. In our tests K₂OsBr₆ and Ba₂YIrO₆ kept their moments even with the coupling, though both are really non-magnetic (Warzanowski et al., doi:10.1103/PhysRevB.108.125120, 2023; and Hammerath et al., arXiv:1707.06027, 2017)."]}, "run_times": {"this_property": ["The learned potential PET-OMat, first guess at the structure, which DFT may not use (68 atoms): 12 s on 4 vCPUs (AMD EPYC).", "The learned potential PET-OMat, screening and relaxations of candidate slabs, 5 runs: from 9 s (at most 96 atoms) to 10 min (at most 200 atoms, 3 faces) on 16 vCPUs, summing to 22 min.", "r²SCAN relaxation in a fixed cell, 5 runs (spin-polarised, cell with vacuum): from 6.9 min (68 atoms, 12 k-points, 12 steps) to 13 min (136 atoms, 4 k-points, 15 steps) on 16 vCPUs (AMD EPYC), summing to 47 min.", "r²SCAN relaxation in a fixed cell, 3 runs (spin-polarised, cell with vacuum): from 8.3 min (204 atoms, 4 k-points, 7 steps) to 14 min (136 atoms, 18 k-points, 8 steps) on 32 vCPUs (AMD EPYC), summing to 35 min.", "r²SCAN single point, 12 runs (spin-polarised): from 82 s (68 atoms, 30 k-points) to 14 min (204 atoms, 6 k-points, cell with vacuum) on 16 vCPUs (AMD EPYC), summing to 70 min.", "r²SCAN single point (136 atoms, 36 k-points, spin-polarised, cell with vacuum): 25 min on 32 vCPUs (Intel Xeon).", "r²SCAN single point with band energies (136 atoms, 36 k-points, bands at 17 k-points, spin-polarised, cell with vacuum): 42 min on 32 vCPUs (Intel Xeon).", "r²SCAN single point with band energies, 4 runs (spin-polarised): from 24 s (68 atoms, 6 k-points, bands at 1 k-point) to 30 min (204 atoms, 6 k-points, bands at 12 k-points, cell with vacuum) on 16 vCPUs (AMD EPYC), summing to 62 min.", "HSE06 single point with band energies (68 atoms, 6 k-points, bands at 2 k-points, spin-polarised): 2.5 min on 32 vCPUs (AMD EPYC).", "HSE06 single point, 3 runs (spin-polarised, cell with vacuum): from 17 min (136 atoms, 2 k-points) to 32 min (68 atoms, 8 k-points) on 16 vCPUs (AMD EPYC), summing to 68 min.", "Together these used 127 vCPU-hours.", "These runs were for 4 cuts of its faces together."]}}